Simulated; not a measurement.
{"property": "adsorption energy beyond DFT", "adsorbate": "O", "adsorbate_name": "oxygen atom", "adsorbate_formula": "O", "surface": "Ru(0001), with a quarter layer of O in hcp hollows (2×2)", "series": ["Adsorption of single atoms on Ru(0001), with a quarter layer of O in hcp hollows (2×2), changing the element", "Adsorption of O on metals with adsorbed O, changing the metal, with its usual cover of O", "Adsorption of O on the metals, nitrides and oxides that meet in selective deposition, changing the surface", "Adsorption of O on Ru(0001), changing how the surface is ended"], "definition": "The energy of the slab with one adsorbate, less those of the relaxed clean slab and the free adsorbate, so that a negative one means binding. It has no zero-point, thermal or spin–orbit term.", "slab": "The slab was cut from the bulk crystal, with 4 atomic layers. The lowest 2 are held at the bulk's places. Its cell has 64 Ru and 4 O, and one adsorbate on one side, which is 0.99 per nm².", "structures": "A value beyond DFT is from single points on r²SCAN+rVV10's lattice and structures, and not at its own minimum. The structure with the adsorbate is the lowest found in which it stays whole, from poses that learned potentials proposed. It is bonded to 3 Ru of the surface, in a hollow with an atom of the next layer beneath it. Within the slab 2 Ru–O bonds opened and 2 Ru–O bonds formed.", "methods": {"RPA": "Exact exchange and the RPA's correlation on PBEsol's orbitals, with PAW, cutoffs of 570 eV for the orbitals and 200 eV for the response, and the DFT code's own corrections for that cutoff and for the mesh. It takes the whole slab, without spin, in a cell 20 Å high, with a shifted 2×2 mesh, and the free adsorbate in a box, spin-polarised, with 2 unpaired electrons. The slab has Fermi–Dirac smearing of 0.1 eV.", "the functionals": "Plane-wave PAW DFT, with a dipole correction and Gaussian smearing of 0.2 eV, extrapolated to none. r²SCAN+rVV10 relaxed the slabs at a cutoff of 570 eV with a shifted 2×2 mesh, and their energies are single points with a shifted 3×3 mesh. rev-vdW-DF2, vdW-DF2 and RPBE each relaxed the lowest structure and its references again, with no search of its own (so a looser form may be lower in it) and with the slab scaled to its own lattice, at 510 eV (570 for vdW-DF2). The free adsorbate is in a box, at Γ with 0.01 eV of smearing. The DFT code's cutoffs are the middle of a smooth edge, and its single points have its search for lower electronic states. The slab's runs have no spin, and that with the adsorbate was tested for a magnetic state."}, "known_errors": {"beyond DFT": "This sort of face and adsorbate is unchecked against measurements. Against 14 measured energies of H, O, I, CH₃, CO and NO on late transition metals, RPA erred by 0.12 eV (6%) on average, which met our marks; r²SCAN+rVV10 erred by 0.54 eV (27%) in the same cases. In tests of convergence alone, a finer mesh or a higher response cutoff moved the RPA by 0.01 eV (1%) on average.", "the functionals": "This sort of face wasn't checked against measurements. On others r²SCAN+rVV10 mostly bound small adsorbates too strongly, with mean errors of 23% for atoms, radicals and CO on bare metals, 31% for other molecules there and 41% on bare conducting compounds. Against the RPA on its own structures, on Cu, Ru, Mo and TiN, r²SCAN+rVV10 bound molecules more strongly by 0.42 eV on average (44%, in 38 cases), and atoms and radicals by 0.45 eV (12%, in 17). rev-vdW-DF2 did so by 21% and 13%. In 70 random cases, two searches that were at least as thorough as this one differed by over 0.05 eV in five (by up to 1.2 eV, or about 50%), and in a sixth only one of them found a minimum with the molecule whole. So a lower structure is missed in a few per cent or more. In 25 cases, 1.3 to 2 times the area moved the energy by 0.02 eV on average (1%), and 0.19 at most. On ten metallic faces two more held layers moved CO's and O's energies by 0.06 eV on average (2%), and by 0.13 at most."}, "adsorption_energy_eV": {"RPA": -4.73, "r²SCAN+rVV10": -5.4, "rev-vdW-DF2": -5.61, "vdW-DF2": -4.99, "RPBE": -4.93}, "agreement": "All the methods agree on the sign.", "structure": {"about": "In Å, from the slab's nearest atom, with z along the outward normal.", "cell_ang": [[10.788, 0.0, 0.0], [-5.394, 9.343, 0.0], [0.0, 0.0, 24.0]], "adsorbate": ["O -0.07 -1.59 1.16"], "nearest_atoms_of_the_slab": ["Ru 0.00 0.00 0.00", "Ru -1.44 -2.45 0.00", "Ru 1.41 -2.43 0.05", "O 1.27 -4.04 1.26", "Ru -2.70 -0.09 -0.09", "Ru 0.02 -1.65 -2.13", "Ru 2.68 -0.11 -0.09", "Ru -0.01 -4.77 -0.02", "Ru -1.26 2.19 0.00", "Ru -3.97 -2.49 0.01"]}, "run_times": ["the RPA on PBEsol's orbitals, in the DFT code, 2 runs (68 to 69 atoms): 123 to 128 s each on one H200.", "the RPA on PBEsol's orbitals, in the DFT code (1 atoms): 11 s on one H100."]}